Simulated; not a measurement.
{"formula": "CsFeCl4", "space_group": "Pnma", "property": "magnetocrystalline anisotropy and orbital moments", "method": {"name": "r²SCAN with spin–orbit coupling, in the projected form, by second variation, without the spins' canting", "program": "dft", "known_error": "On insulators with first-row d³ or high-spin d⁵ ions in our tests, it missed the measured anisotropy by up to 0.35 meV per magnetic atom. On eight of those in the DFT code, second variation missed by up to 0.13 meV, which was half of that crystal's measured value, and gave the wrong sign for one with a tiny anisotropy. r²SCAN has no unique form for spins that can tilt. On 60 random magnets with small cells, in the DFT code but with older PAW data and coarser k-meshes, the spin–orbit part in its multicollinear form, which we trust less, differed from the projected form's by a median of 21%, and had the other sign for 6."}, "notes": ["These values belong to the calculated collinear order, which may well not be the real one, and another order would have others.", "In the calculated order, spins are opposed in all of the Fe–Fe pairs at 5.28 Å and in none at 5.92 Å. The real crystal's pattern can be another.", "The anisotropy is for 0 K, and includes the dipolar energy. We haven't tested the orbital moments against measurements.", "An element's sites are numbered as they come in the structure.", "The remaining notes are on the crystal's structure and ground state.", "In our tests on five chlorides and bromides, the gap in r²SCAN with a U was up to 1.5 eV too narrow.", "r²SCAN+U+rVV10 can choose the wrong magnetic order, or give one to a crystal that really has none."], "caution": "Some of these results are doubtful; see the notes after them.", "structure": {"cell": {"a": 11.643, "b": 7.02, "c": 9.254}, "sites": [["Cs", "4c", 0.1796, 0.25, 0.173], ["Fe", "4c", 0.0726, 0.25, 0.6926], ["Cl", "4c", 0.2281, 0.25, 0.5567], ["Cl", "4c", 0.4111, 0.25, 0.9311], ["Cl", "8d", 0.0824, -0.0013, 0.8353]], "relaxed_in": "r²SCAN+U+rVV10 (U = 2.5 eV on Fe)", "starting_structure": "a measured one from the Crystallography Open Database"}, "values": {"anisotropy_constant_MJ_per_m3": 0.025, "anisotropy_energy_meV_per_magnetic_atom": 0.029, "easy_axis": "b", "hard_axis": "a", "direction_is_clear_of_the_known_error": false, "orbital_moments_μB": {"spins along b": {"Fe": 0.028, "Cl1": 0.005, "Cl2": 0.005, "Cl3": 0.003}, "spins along c": {"Fe": 0.028, "Cl1": 0.004, "Cl2": 0.004, "Cl3": 0.004}}}, "ground_state": {"method": "r²SCAN+U+rVV10", "program": "dft", "energy_above_hull_meV_per_atom": 9, "magnetic_order": "antiferromagnetic"}, "notes_on_the_results": {"notes": ["Spin–orbit coupling is added to the collinear state by second variation. In r²SCAN the spin moments within atomic spheres are Fe ±3.80, Cl1 ±0.16, Cl2 ±0.16, Cl3 ±0.16 μB. This calculation leaves out the U, so its moments and gap differ from the ground state's. Without spin–orbit coupling, and on a rough k-mesh, the gap is about 2.2 eV.", "The easiest direction comes out as b. Spins along c cost 0.0294 meV per magnetic atom more, and along a, the hardest, 0.0383. The barrier between the first two is K = 0.0249 MJ/m³. K is less than semilocal functionals usually miss by in an insulator, so which direction is easier isn't settled.", "In meV per magnetic atom, the energy along c less that along b is made of +0.0164 from spin–orbit coupling in second variation and +0.0129 from the dipolar fields between the atoms (without a sample's shape). Half the change in each element's spin–orbit energy is Cs −0.0002, Fe +0.0104, Cl +0.0061. That splits what two elements cause together equally between them, and would add up to the first part if second order were exact.", "Orbital moments are means over a site's atoms, projected on orthogonalised (Löwdin) atomic orbitals, in second variation, and positive where parallel to the atom's spin.", "The dipolar part is summed over the spin density of the run without spin–orbit coupling. It leaves out each atom's field on itself, taking an atom to be all the points that lie nearest to it. With touching spheres as the atoms, it would be +0.0132 meV per magnetic atom, in place of +0.0129.", "In its projected form, r²SCAN sees the spin density only along the direction that is being tested, so a tilt of the spins away from that direction has no exchange field. Symmetry lets the spins cant when they lie along some of these directions. The projected form leaves out the energy of that canting, which can exceed the whole anisotropy, and reverse its sign. Second variation in the multicollinear form, which includes canting but can also give an ion a false anisotropy, above all one of spin ½, would make the whole energy along c less that along b +0.0353 meV per magnetic atom, in place of +0.0294.", "The finest k-mesh has 144 points, with a smearing of 0.05 eV. The directions are compared by their free energies at that smearing. The PAW data and the cutoff, of 561 eV, are the defaults of the DFT code."]}, "run_times": {"this_property": ["r²SCAN single point (24 atoms, 18 k-points, spin-polarised): 27 s on 8 vCPUs (Intel Xeon).", "NumPy and SciPy, dipolar sum over the spin density: 21 s on 8 vCPUs (Intel Xeon).", "r²SCAN single point with force-theorem magnetic anisotropy, continued from the converged state, 3 runs (24 atoms, 18 k-points, spin-polarised): from 61 s to 4.6 min (144-point k-mesh for the non-self-consistent bands) on 8 vCPUs (Intel Xeon), summing to 9.1 min.", "Together these used 79 vCPU-minutes."]}}